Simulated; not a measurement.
{"formula": "RbLi(BH4)2", "space_group": "Cmc2_1", "property": "large polarons", "method": {"name": "r²SCAN, by Fröhlich's model and Feynman's solution of it, from the band masses, the Born charges and the vibrations at Γ", "program": "dft", "known_error": "In our tests on six simple semiconductors and halides, the electrons' coupling lay within 20% of the value that follows from measurements in five (listed by Devreese, arXiv:cond-mat/0004497) and was half of it in CuCl (whose measured phonon we took from memory), and holes, edges of d or f bands and compounds of Pb, Bi or Po weren't tested."}, "notes": ["Masses are in electron masses, at the polar phonons' energy from each band edge, and α is the Fröhlich coupling. The model leaves out short-range forces, which can trap a carrier whatever its α.", "Here k is in the reciprocal vectors of the cell that is given.", "The remaining notes are on the crystal's structure and ground state.", "The gap in r²SCAN is typically 20 to 30% too narrow, by our tests."], "caution": "Some of these results are doubtful; see the notes after them.", "structure": {"cell": {"a": 4.5, "b": 14.2, "c": 7.838}, "sites": [["Rb", "4a", 0, 0.1269, 0], ["Li", "4a", 0, 0.3961, 0.0558], ["B", "4a", 0, 0.1881, 0.5843], ["B", "4a", 0, 0.4845, 0.7778], ["H", "4a", 0, 0.102, 0.5759], ["H", "4a", 0, 0.2218, 0.4412], ["H", "4a", 0, 0.4306, 0.3028], ["H", "4a", 0, 0.4692, 0.6246], ["H", "8b", 0.2191, 0.2133, 0.6648], ["H", "8b", 0.2239, 0.4505, 0.839]], "relaxed_in": "r²SCAN", "starting_structure": "a calculated one from the Materials Cloud three-dimensional crystals database, as copied in the data set Massive Atomic Diversity"}, "values": {"electron_frohlich_coupling": null, "electron_polaron_binding_meV": null, "electron_polaron_mass_m_e": null, "hole_frohlich_coupling": null, "hole_polaron_binding_meV": null, "hole_polaron_mass_m_e": null, "mean_longitudinal_polar_phonon_meV": null}, "ground_state": {"method": "r²SCAN", "program": "dft", "energy_above_hull_meV_per_atom": 9, "magnetic_order": "none"}, "notes_on_the_results": {"notes": ["A vibration at Γ is imaginary, at 70i cm⁻¹, so the crystal would distort. That vibration's kinetic energy is 77% H and 21% Li.", "ε∞ is 2.44. What follows is for the undistorted crystal, and leaves out any vibration that stays imaginary with the long wave's own field. By the others, 1/ε∞ − 1/ε₀, as a mean over directions, is 0.263. The longitudinal polar modes that screen most lie between 17 and 48 meV. Of all this, only ε∞ counts as a value.", "Electrons, at the zone-boundary point k = (0, 1, 0): the conductivity mass is 0.63, and α uses ⟨√m⟩² = 0.66. Summed over the polar modes, α is 4.35, and with a mean phonon of 36 meV the length √(ħ/2mω) is 12.7 Å. The polaron is bound by 166 meV, and its mass is 2.0. None of these numbers for the electrons counts as a value, since the crystal would distort.", "Holes, at a point near k = (0.5, 0, 0): the conductivity mass is 5.4, and α uses ⟨√m⟩² = 11. Summed over the polar modes, α is 17.79, and with a mean phonon of 36 meV the length √(ħ/2mω) is 3.1 Å. The polaron is bound by 1310 meV, and its mass is 7000. By direction and band, the masses run from about 6.5 to 29 or more, so one mass stands for them only roughly. The polaron's binding and mass are unsure, since so strongly coupled a carrier may well trap itself and hop, which a large polaron's model doesn't describe. None of these numbers for the holes counts as a value, since the crystal would distort, and since their band is so far from a parabola that the fitted conductivity mass may be far too light, and since in r²SCAN another valley at Γ, or a flat stretch of the band, lies within 0.05 eV of their edge, and the model leaves that out.", "The remaining notes are on the crystal's structure and ground state.", "The crystal lies 9 meV per atom above another structure of this formula, one built by analogy with a form of KLiB₂H₈, in space group Pnma."]}, "run_times": {"this_property": ["r²SCAN DFPT Γ-point phonons, permittivity and Born charges with their ground state (24 atoms, 45 k-points, 96-point k-mesh for the field's response in a reduced basis, 192-point k-mesh for the sum of the electric susceptibility): 3.4 min on 16 vCPUs (AMD EPYC).", "r²SCAN single point with band energies, 2 runs (24 atoms, 45 k-points): 7 s (bands at 56 k-points) and 7 s (bands at 99 k-points) on 16 vCPUs (AMD EPYC).", "r²SCAN single point with band energies, 3 runs (24 atoms, 45 k-points): from 8 s (bands at 1 k-point) to 11 s (bands at 4 k-points) on 4 vCPUs (AMD EPYC), summing to 29 s.", "Together these used 60 vCPU-minutes."]}}